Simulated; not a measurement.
{"formula": "Sc4Ru3Al", "space_group": "P4/mmm", "property": "Bader charges", "method": {"name": "r²SCAN, with Bader's analysis of the density", "program": "our DFT code", "known_error": "In our tests on over 100 crystals, our DFT code's and VASP's mean charges of an element differed by 0.01 e in the median, and by about 0.3 e at most, in perchlorates, where our DFT code's match a calculation with all the electrons."}, "notes": ["Sites are numbered by element in the order of the structure's list, and are given only where an element's atoms differ by 0.05 e or more.", "A Bader charge is not an oxidation state: in a salt it's usually smaller, and in an alloy it also counts how the atoms share the space.", "Our own script averages the atoms' charges, and gives any maximum of the density on a bond between two like atoms of a non-metal or metalloid to those atoms.", "Electrons between the atoms, as in an electride, count as an atom's unless the density has a maximum there."], "values": {"mean_charges_e": {"Sc": 1.47, "Ru": -1.72, "Al": -0.7}, "charges_of_unlike_sites_e": {"Ru1": -1.58, "Ru2": -1.79, "Ru3": -1.8}, "mean_basin_volumes_Å3": {"Sc": 10.5, "Ru": 24.5, "Al": 20.8}}, "structure": {"cell": {"a": 4.553, "c": 6.565}, "sites": [["Sc", "4i", 0, 0.5, 0.2363], ["Ru", "1a", 0, 0, 0], ["Ru", "1b", 0, 0, 0.5], ["Ru", "1c", 0.5, 0.5, 0], ["Al", "1d", 0.5, 0.5, 0.5]], "relaxed_in": "r²SCAN", "starting_structure": "a calculated one from the Alexandria database"}, "ground_state": {"method": "r²SCAN", "program": "our DFT code", "energy_above_hull_meV_per_atom": 25, "magnetic_order": "none"}, "notes_on_the_results": {"notes": ["The remaining notes are on the crystal's structure and ground state.", "Another structure of this formula, one built by analogy with a form of Sc₄Ru₃Sn, in space group R-3m, lies 22 meV per atom below the crystal."]}, "run_times": {"this_property": ["Our DFT code, r²SCAN single point with Bader charges (8 atoms, 640 k-points): 36 s on 4 vCPUs (Intel Xeon)."]}}